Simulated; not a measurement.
{"formula": "Ca2Cu[B(OH)4]2(OH)4", "space_group": "P-1", "property": "effective masses", "method": {"name": "r²SCAN without spin–orbit coupling or phonons, as the bare bands' conductivity masses, averaged over each edge's carriers at 300 K", "program": "The DFT code and BoltzTraP2 26.3.1"}, "notes": ["A carrier's mass is the harmonic mean over directions.", "The distance to the next band is the least at one k-point, among the states within 0.1 eV of the edge.", "A density-of-states mass is that of one band with both spins which would hold as many carriers.", "The moments are held in their order, which a real crystal may have lost at 300 K. Another order, even of nearly the same energy, can halve or double a heavy mass.", "Values are capped at 50 mₑ. A heavier mass is only rough, and the interpolation's noise can make it far too light.", "Coordinates of k are in the reciprocal axes of the conventional cell.", "The remaining notes are on the crystal's structure and ground state.", "r²SCAN can choose the wrong magnetic order, or give one to a crystal that really has none."], "caution": "Some of these results are doubtful; see the notes after them.", "values": {"electron_mass_mₑ": 8.5, "electron_masses_by_direction_mₑ": {"at 16° from a": 4.4, "at 14° from c": 8.3, "normal to the ac plane": "over 50"}, "electron_density_of_states_mass_mₑ": 4.8, "effective_density_of_conduction_states_at_300_K_per_cm3": 2.6e+20, "conduction_bottom_at": "zone-boundary point k = (0.5, 0, 0)", "distance_to_the_next_conduction_band_of_its_spin_eV": 0.02, "distance_to_the_conduction_bottom_of_the_other_spin_eV": 2.18, "hole_mass_mₑ": 8.7, "hole_masses_by_direction_mₑ": {"at 20° from a": 4.2, "at 5° from [10−1]": 9.3, "normal to the ac plane": "over 50"}, "hole_density_of_states_mass_mₑ": 5.5, "effective_density_of_valence_states_at_300_K_per_cm3": 3.2e+20, "valence_top_at": "Γ", "distance_to_the_next_valence_band_of_its_spin_eV": 0.01, "distance_to_the_valence_top_of_the_other_spin_eV": 1.02}, "structure": {"cell": {"a": 5.615, "b": 7.95, "c": 11.436, "alpha": 83.86, "beta": 88.14, "gamma": 70.13}, "sites": [["Ca", "2i", 0.222, 0.2567, 0.4962], ["Ca", "2i", 0.2338, 0.2588, 0.9956], ["Cu", "2i", 0.0067, 0.5016, 0.7474], ["H", "2i", 0.0454, 0.1294, 0.7734], ["H", "2i", 0.0451, 0.1263, 0.2718], ["H", "2i", 0.2002, 0.669, 0.8672], ["H", "2i", 0.2231, 0.6626, 0.3629], ["H", "2i", 0.1888, 0.8848, 0.0675], ["H", "2i", 0.1936, 0.8864, 0.5664], ["H", "2i", 0.2836, 0.5537, 0.1056], ["H", "2i", 0.305, 0.5498, 0.6014], ["H", "2i", 0.4228, 0.3356, 0.2787], ["H", "2i", 0.4536, 0.4651, 0.7736], ["H", "2i", 0.473, 0.2259, 0.7325], ["H", "2i", 0.4987, 0.9468, 0.768], ["B", "2i", 0.248, 0.9079, 0.8892], ["B", "2i", 0.2556, 0.9069, 0.3877], ["O", "2i", 0.0922, 0.7938, 0.8745], ["O", "2i", 0.0927, 0.094, 0.3549], ["O", "2i", 0.096, 0.0972, 0.856], ["O", "2i", 0.113, 0.7866, 0.3691], ["O", "2i", 0.1356, 0.5202, 0.0976], ["O", "2i", 0.1541, 0.5194, 0.593], ["O", "2i", 0.3259, 0.4276, 0.3286], ["O", "2i", 0.3213, 0.8983, 0.0134], ["O", "2i", 0.3335, 0.4341, 0.8271], ["O", "2i", 0.325, 0.9005, 0.5119], ["O", "2i", 0.4837, 0.8479, 0.8233], ["O", "2i", 0.4984, 0.8612, 0.3246]], "relaxed_in": "r²SCAN", "starting_structure": "a measured one from the Crystallography Open Database"}, "ground_state": {"method": "r²SCAN", "program": "dft", "energy_above_hull_meV_per_atom": 0, "magnetic_order": "ferromagnetic", "kind_of_order_is_decided_in_this_method": false}, "notes_on_the_results": {"notes": ["Electrons, whose edge lies at the zone-boundary point k = (0.5, 0, 0): 4.39 mₑ at 16° from a, 8.35 at 14° from c and 190 normal to the ac plane, with a harmonic mean of 8.50. Their density-of-states mass, that of one band with both spins which would hold as many carriers as all their valleys do, is 4.78 mₑ. At the edge's own wavevector, the next band of its spin lies 0.11 eV higher. Among the states within 0.1 eV of the edge, that vertical distance falls to about 0.02 eV. The other spin's edge lies about 2.18 eV higher.", "Holes, whose edge lies at Γ: 4.22 mₑ at 20° from a, 9.26 at 5° from [10−1] and 1300 normal to the ac plane, with a harmonic mean of 8.68. Their density-of-states mass, that of one band with both spins which would hold as many carriers as all their valleys do, is 5.49 mₑ. At the edge's own wavevector, the next band of its spin lies 0.11 eV lower. Among the states within 0.1 eV of the edge, that vertical distance falls to about 0.01 eV. The other spin's edge lies about 1.02 eV lower.", "The gap of these bands, 1.77 eV, is well under HSE06's, 4.13, but HSE06 can overstate the gaps of such compounds, so either may be the nearer.", "The remaining notes are on the crystal's structure and ground state.", "Another structure of this formula, a measured one (COD 9001028) in space group P-1 too but with its atoms arranged differently, lies 7 meV per atom above the crystal.", "The magnetic order is undecided, since the lowest states are too close to rank with confidence.", "The gap depends on the order: in r²SCAN and on the same k-points, another state, with opposed spins and no net moment, has a gap that is 0.20 eV wider.", "Without a U, the gap in r²SCAN of a compound with moments on an open d shell can be several times too narrow."], "on_the_method": {"known_error": "We have no test on magnets or on bands as narrow as its electrons' and holes', whose masses depend strongly on the functional, and whose real carriers often hop as small polarons."}}, "run_times": {"this_property": ["r²SCAN single point with band energies, 4 runs (58 atoms, 96 k-points, spin-polarised): from 1.8 min (bands at 305 k-points) to 3.5 min (bands at 320 k-points) on 16 vCPUs, summing to 10 min.", "BoltzTraP2, band interpolation and Boltzmann transport (58 atoms, 4 bands, 326 irreducible k-points): 3 s on 4 vCPUs (Intel Xeon).", "Together these used 2.8 vCPU-hours."]}}